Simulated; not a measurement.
{"formula": "PbAl2Se2S2", "space_group": "Cccm", "property": "band gap", "method": {"name": "HSE06, without phonons or spin–orbit coupling, but for the values that name the coupling", "program": "dft", "known_error": "In our tests on 56 compounds of Tl, Pb or Bi, HSE06 without spin–orbit coupling missed the measured gap by 0.5 eV on average, and was usually too wide."}, "notes": ["The change that spin–orbit coupling makes to the gap is from HSE06 made self-consistent with it.", "In our tests on 16 gaps under 4 eV, HSE06 with the coupling was 0.2 eV narrower than measured on average, and it can be 1 eV narrower in an ionic crystal.", "Coordinates of k are in the reciprocal axes of the conventional cell."], "values": {"band_gap_eV": 3.02, "gap_type": "direct", "valence_top_at": "zone-boundary point k = (0, 1, 0)", "conduction_bottom_at": "zone-boundary point k = (0, 1, 0)", "least_direct_gap_eV": 3.02, "band_gap_with_spin_orbit_eV": 2.41, "least_direct_gap_with_spin_orbit_eV": 2.41}, "structure": {"cell": {"a": 6.079, "b": 10.514, "c": 10.756}, "sites": [["Pb", "4a", 0, 0, 0.25], ["Al", "8l", 0.0076, 0.2624, 0], ["Se", "8k", 0.25, 0.25, 0.3312], ["S", "8l", 0.2301, 0.0873, 0]], "relaxed_in": "r²SCAN+rVV10", "starting_structure": "a calculated one, made by putting other elements into a structure from the Materials Project or the Crystallography Open Database and relaxing it with the learned potential PET-OMat"}, "ground_state": {"method": "r²SCAN+rVV10", "program": "dft", "energy_above_hull_meV_per_atom": 17, "band_gap_eV": 2.65, "band_gap_with_spin_orbit_eV": 2.06, "magnetic_order": "none"}, "run_times": {"this_property": ["HSE06 single point with band energies (14 atoms, 32 k-points, bands at 4 k-points): 13 s on 16 vCPUs (Intel Xeon).", "HSE06 single point (14 atoms, 16 k-points): 12 s on 16 vCPUs (AMD EPYC).", "HSE06+SOC single point (14 atoms, 16 k-points): 48 s on 16 vCPUs (AMD EPYC).", "Together these used 19 vCPU-minutes."]}}